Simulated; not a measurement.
{"formula": "Ag3Mg2F7", "space_group": "I4/mmm", "property": "electric field gradients and quadrupole couplings", "method": {"name": "r²SCAN", "program": "dft", "known_error": "In our tests on 74 crystals, 83 quadrupole couplings of various elements lay typically 10% from the measured ones, and within 25% four times in five, though small ones can be far off."}, "notes": ["The gradients are for atoms at rest. Vzz is the tensor's principal value of largest size. A coupling is the size of eQVzz/h, for the isotope's tabulated quadrupole moment Q (Stone, IAEA, INDC(NDS)-0833, 2021). A site's number counts its element's sites in the structure's order.", "The remaining notes are on the crystal's structure and ground state.", "r²SCAN puts Cu's and Ag's filled d levels too high, so such a compound's gap is typically 1 to 2 eV too narrow, and can close."], "structure": {"cell": {"a": 3.895, "c": 20.02}, "sites": [["Ag", "2a", 0, 0, 0], ["Ag", "4e", 0, 0, 0.189], ["Mg", "4e", 0, 0, 0.4015], ["F", "2b", 0, 0, 0.5], ["F", "4e", 0, 0, 0.3032], ["F", "8g", 0, 0.5, 0.097]], "relaxed_in": "r²SCAN", "starting_structure": "a calculated one from the Alexandria database"}, "values": {"sites": {"Ag1": {"Vzz_1e21_V_per_m2": 0.36, "asymmetry": 0.0}, "Ag2": {"Vzz_1e21_V_per_m2": -5.42, "asymmetry": 0.0}, "Mg": {"Vzz_1e21_V_per_m2": 0.134, "asymmetry": 0.0, "Vzz_axis": "along c (towards a neighbouring F)", "isotope": "25Mg", "quadrupole_coupling_size_MHz": 0.644, "highest_NQR_line_MHz": 0.193}, "F1": {"Vzz_1e21_V_per_m2": 2.2, "asymmetry": 0.0}, "F2": {"Vzz_1e21_V_per_m2": 3.74, "asymmetry": 0.0}, "F3": {"Vzz_1e21_V_per_m2": 2.02, "asymmetry": 0.2}}}, "ground_state": {"method": "r²SCAN", "program": "dft", "energy_above_hull_meV_per_atom": 28, "magnetic_order": "none"}, "run_times": {"this_property": ["r²SCAN single point with electric field gradients (12 atoms, 256 k-points): 9 s on 4 vCPUs (AMD EPYC)."]}}